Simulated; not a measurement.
{"formula": "Li3TaO4", "space_group": "Pmn2_1", "property": "orbital make-up of the electronic states", "method": {"name": "r²SCAN, with Löwdin's projections of the states", "program": "our DFT code", "known_error": "In our tests on 61 crystals, our DFT code and VASP agreed within 0.05 eV on a centre and 1 point on a share nine times in ten, but another choice of orbitals often changes a share by 10 to 60% of itself, and typically moves a centre by 0.1 eV, or by 0.3 for an early metal's d and 0.7 for a metal's p."}, "notes": ["Our DFT code projects the states on free atoms' orbitals, made orthogonal by Löwdin's method, and our own script averages over energy, so counts and shares are approximate.", "A shell's centre is the mean energy of the middle 80% of its filled states, over all its element's atoms, and its marks are the means around their 10% and 90% points. Its count includes its share of the bonds, so a formally empty shell has one too.", "What a shell has below the lowest energy that is counted, as in the 2s bands of N, O and F, is left out, so its count can be short.", "Energies are from the valence-band top, and states are counted down to −12 eV. A shell may have gaps between its marks, so its centre is a mean and needn't be a level. Weight in a distant band can pull a mark far out, and the centre too.", "The shares of the highest filled and the lowest empty state are means over any states that are degenerate with them. Those within 0.3 eV can differ, since a flatter band nearby can outweigh that state.", "These states are calculated without spin–orbit coupling, which would split Ta 5d.", "The remaining notes are on the crystal's structure and ground state.", "In a wide-gap oxide of Ti, V, Nb, Ta, Mo or W, the gap in r²SCAN is typically 0 to 15% below the measured edge of absorption, by our tests."], "caution": "Some of these results are doubtful; see the notes after them.", "values": {"filled_shells": {"Ta 5d": {"electrons_per_atom": 2.5, "centre_eV": -2.45, "lower_mark_eV": -3.0, "upper_mark_eV": -1.6}, "O 2p": {"electrons_per_atom": 5.1, "centre_eV": -1.3, "lower_mark_eV": -2.8, "upper_mark_eV": -0.2}}, "shares_within_0.3_eV_of_the_valence_band_top_percent": {"O 2p": 97, "Ta 5d": 1, "the rest": 2}, "shares_within_0.3_eV_of_the_conduction_band_bottom_percent": {"Ta 5d": 7, "O 2p": 3, "the rest": 91}, "shares_of_the_highest_filled_state_percent": {"O 2p": 98, "the rest": 2}, "shares_of_the_lowest_empty_state_percent": {"Ta 5d": 3, "O 2p": 1, "the rest": 96}}, "structure": {"cell": {"a": 6.51, "b": 5.605, "c": 4.895}, "sites": [["Li", "2a", 0, 0.187, 0], ["Li", "4b", 0.2456, 0.3397, 0.4984], ["Ta", "2a", 0, 0.8366, 0.5053], ["O", "2a", 0, 0.1542, 0.3977], ["O", "2a", 0, 0.8344, 0.8848], ["O", "4b", 0.2355, 0.6758, 0.3968]], "relaxed_in": "r²SCAN", "starting_structure": "a calculated one from the Alexandria database"}, "ground_state": {"method": "r²SCAN", "program": "our DFT code", "energy_above_hull_meV_per_atom": 42, "magnetic_order": "none"}, "notes_on_the_results": {"notes": ["The rest of the states lies in shells that aren't named, such as most elements' outer s, or in no orbital, as between the atoms. At the conduction-band bottom it is so large that the named shells are a poor description. Most metals' empty p shells aren't projected on, so their neighbours' counts and shares take in part of that weight.", "The remaining notes are on the crystal's structure and ground state.", "The crystal lies 42 meV per atom above another structure of this formula, a measured one (COD 2202041) in space group C2/c."]}, "run_times": {"this_property": ["Our DFT code, r²SCAN single point with density of states (16 atoms, 100 k-points, 1,080-point k-mesh for the density of states): 23 s on 16 vCPUs (AMD EPYC)."]}}